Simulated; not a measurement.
{"formula": "Rb2LiGaF6", "space_group": "R-3m", "property": "relaxed structure and formation energy", "method": {"name": "r²SCAN", "program": "dft", "known_error": "On oxides and halides in our tests, it missed measured formation enthalpies by 0.07 eV per atom and volumes by 1% on average. Its competing phases and elements may have used any of our builds. Put on one zero, their energies agreed within 0.13 meV per atom in nine of ten, but about one magnetic run in fifty ended in another state."}, "notes": ["A learned potential took the relaxation's first steps, and DFT finished it. No distortion of lower symmetry was looked for, except any that an order of spins or orbitals brings, so the crystal may be unstable against one.", "The hull is built from a list of measured and predicted phases of these elements, in the same method. Most of those were relaxed by a learned potential and then loosely by DFT, which in a few left the potential's cell as it was.", "A label such as Rb1 counts that element's sites, in the structure's order.", "The formation energy is relative to bcc Rb, bcc Li, α-Ga and F₂ molecules.", "The gap of a halide in r²SCAN is typically 25 to 35% too narrow, by our tests."], "structure": {"cell": {"a": 5.839, "c": 28.397}, "sites": [["Rb", "6c", 0, 0, 0.1275], ["Rb", "6c", 0, 0, 0.2833], ["Li", "6c", 0, 0, 0.4039], ["Ga", "3a", 0, 0, 0], ["Ga", "3b", 0, 0, 0.5], ["F", "18h", 0.1481, 0.8519, 0.4593], ["F", "18h", 0.1559, 0.8441, 0.0381]], "relaxed_in": "r²SCAN", "before_relaxation": {"source": "a measured one from the Crystallography Open Database", "space_group": "R-3m", "cell": {"a": 5.863, "c": 28.563}, "sites": [["Rb", "6c", 0, 0, 0.1274], ["Rb", "6c", 0, 0, 0.2822], ["Li", "6c", 0, 0, 0.4016], ["Ga", "3a", 0, 0, 0], ["Ga", "3b", 0, 0, 0.5], ["F", "18h", 0.1474, 0.8526, 0.46], ["F", "18h", 0.1545, 0.8455, 0.0377]]}}, "values": {"formation_energy_eV_per_atom": -3.097, "energy_above_hull_meV_per_atom": 0, "cohesive_energy_eV_per_atom": 4.22, "band_gap_eV": 7.47, "gap_is_direct": true, "least_direct_gap_eV": 7.47, "density_g_per_cm3": 4.3, "volume_Å3_per_atom": 13.97, "magnetic_order": "none", "dimensions_of_bonding": 3, "is_polar": false, "nearest_neighbours_Å": {"Ga–F": 1.89, "Li–F": 2.02, "Rb–F": 2.86}, "neighbours": {"Rb1 and Rb2": "12 F at 2.86 to 3.08 Å", "Li": "6 F (3 at 2.02 and 3 at 2.17 Å) [LiF₆ octahedron, angles 73 to 101°]", "Ga1 and Ga2": "6 F at 1.89 to 1.91 Å [GaF₆ octahedron, angles 87 to 93°]", "F1 and F2": "1 Ga at 1.89 to 1.91 Å, 1 Li at 2.02 to 2.17 Å and 4 Rb at 2.86 to 3.08 Å"}, "shortest_distances_of_other_pairs_Å": {"Li–Ga": 2.73, "Rb–Li": 3.42, "Rb–Ga": 3.55}, "lowest_mixture_of_other_formulas": [{"formula": "Rb2GaF5", "space_group": "Pnma", "share_of_atoms": 0.8, "formation_energy_eV_per_atom": -3.056, "structure_is_by_analogy": true}, {"formula": "LiF", "space_group": "Fm-3m", "share_of_atoms": 0.2, "formation_energy_eV_per_atom": -3.171, "structure_is_from": "the Materials Project"}], "energy_above_that_mixture_meV_per_atom": -18}, "measured": ["Measured at an unlisted temperature: a = 5.863 Å and c = 28.563 Å (Graulich et al., Zeitschrift für anorganische und allgemeine Chemie, 1998; COD 6000429). The relaxed volume is 1.4% smaller. In the measured cell, the relaxed fractional coordinates put every atom within 0.07 Å of its measured place.", "Measured: volume 14.17 Å³/atom (diffraction)."], "notes_on_the_results": {"notes": ["Through its 6 F, Li shares a face with 1 Ga, and corners with 3 Ga. Through its 6 F, Ga1 shares corners with 6 Li. Through its 6 F, Ga2 shares faces with 2 Li. That count leaves out Rb.", "Another structure of this formula, one from the Materials Project in space group Fm-3m, lies 10 meV per atom above the crystal.", "The relaxed crystal is itself among the listed phases, one from the Materials Project, and the Materials Project or the COD lists a sample in its space group.", "No moments survive from a start with parallel spins.", "The band gap is direct, at Γ."]}, "run_times": {"relaxation_and_ground_state": ["r²SCAN single point, 2 runs (20 atoms): 11 s (32 k-points, spin-polarised) and 15 s (196 k-points) on 4 vCPUs (AMD EPYC).", "r²SCAN relaxation (20 atoms, 32 k-points, 5 steps): 12 s on 4 vCPUs (AMD EPYC).", "r²SCAN single point with band energies (20 atoms, 32 k-points, bands at 39 k-points): 8 s on 16 vCPUs (AMD EPYC).", "r²SCAN single point with band energies (20 atoms, 32 k-points, bands at 3 k-points): 9 s on 4 vCPUs (AMD EPYC).", "Together these used 5.3 vCPU-minutes."]}}